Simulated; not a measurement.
{"property": "core-level binding energies and their shifts (XPS)", "surface": "Mo(110), with half a layer of O in threefold hollows (2×1)", "species": "BuSH (butanethiol), after a reaction on the surface. It is split into C4H9S (bonded to the surface's Mo) and H (bonded to the surface's Mo). Within the adsorbate 1 S–H bond opened.", "structure_from": "r²SCAN+rVV10 in our DFT code relaxed it, after a search with a learned potential. That search was for the whole adsorbate and met this product on the way, so other products may lie lower, and the barrier to it wasn't calculated. In that functional it lies at -2.54 eV from the clean slab and the free adsorbate.", "series": ["Core levels of the products of the adsorption of H2S and the thiols, RSH, on Mo(110), with half a layer of O in threefold hollows (2×1), changing the group R", "Core levels of the products of the adsorption of butyl compounds, BuX, on Mo(110), with half a layer of O in threefold hollows (2×1), changing the head group X", "Core levels of the products of the adsorption of BuSH on metals with adsorbed O, changing the metal, with its usual cover of O", "Core levels of the products of the adsorption of BuSH on the metals, nitrides and oxides that meet in selective deposition, changing the surface"], "slab": "The slab was cut from the bulk crystal, with 4 atomic layers. The lowest 2 are held at the bulk's places. Here its cell has 64 Mo, 8 O, 4 C, S and 10 H in all, on 1.12 nm², which makes 0.89 of the added species per nm². The pattern of O is borrowed from W(110).", "definition": "A binding energy is the energy that takes one electron out of that atom's core shell, with the other electrons relaxed and the nuclei held, as in the main line of an X-ray photoelectron spectrum (XPS). It counts from the Fermi level. For a shift from a gas, the clean face's work function is added. A shift is this line less the other, so that a positive one is a higher binding energy. Its initial-state part is the change in the depth of the shell's Kohn–Sham level without a hole, and its final-state part is the rest, which is negative where the hole is better screened. Satellites, multiplets and vibrations are left out.", "method": "Plane-wave PAW DFT in VASP 6.6.1, in r²SCAN, RPBE and PBEsol, all on that one structure, with a cutoff of 450 eV, real-space projectors, Gaussian smearing of 0.15 eV, a Γ-centred 3×3 mesh, and the Coulomb kernel cut off across the vacuum. The PAW files are Mo_sv, O, C, S_GW and H. Each energy is the difference of two self-consistent total energies, with and without the hole (ΔSCF). The hole is spherical and has no spin, and the rest of the core is frozen. The runs have no spin. The electron goes to the Fermi level. Our own classical correction, for a charge and its mirror image with the calculated dipole, takes out the repulsion of the hole's periodic images. Charges are Bader's, from critic2, and count the hole's own. They're only a rough guide to a shift, since a hole makes its atom's basin swell, and the border between two atoms of one element moves easily. So a species' gain of Bader electrons overstates what the hole draws from the slab, most of all where its atom is bonded to the surface. A bond here is a distance within about 0.4 Å of the sum of two covalent radii.", "scale": "The calculation gives only differences, so each functional is made to match one measured line of each element, which no shift depends on: S 2p3/2 at 170.2 eV in H2S gas (as given by Jolly, 1980); C 1s at 290.84 eV in CH4 gas (as given by Wang and Chong, 2025); Mo 3d5/2 at 227.9 eV from the Fermi level in molybdenum (as given by the X-Ray Data Booklet).", "known_errors": "Our lab check was on faces of metals, clean and with atoms or small molecules. r²SCAN missed 19 measured shifts of the substrate's own top atoms by 0.07 eV on average, or 20% of their mean size (RPBE by 0.06 eV and PBEsol by 0.06 eV), and by 0.1 at most, and had the right sign in 15 of the 15 of 0.2 eV or more. It missed 34 binding energies by 0.20 eV on average, or 0.05% (RPBE by 0.26 eV and PBEsol by 0.27 eV), and by 0.7 at most. In a change of those from one species or surface to another it missed by 0.29 eV, or 23% of the changes' mean size. That met our own marks. It had no case like this one, with such a species on this sort of substrate, so these values' errors may be larger. On the molecules by which we chose the PAW files, r²SCAN's shifts differed on average from those of all-electron PySCF, whose whole core relaxes, by 0.29 eV for S (6%; 6 molecules; 0.05 eV in the final-state part alone), 0.05 eV for C (1%; 10 molecules; 0.03 eV in the final-state part alone) and 0.17 eV for Mo (3%; 4 molecules; 0.04 eV in the final-state part alone). In tests on Al, Cu or Ru, a line moved by 0.02 eV on average and 0.07 at most with the holes twice as far apart, at the same coverage (6 holes, in PBEsol); by 0.01 eV on average and 0.02 at most with a finer k-mesh (6 holes, in PBEsol); by 0.04 eV on average and 0.14 at most with a cutoff of 600 eV and exact projectors (6 holes, in r²SCAN). At the top of a tall species the holes' distance moved one by 0.11 eV. No thicker slab of a metal was tested. No shift of a surface species from a free molecule was checked against measurements, and such a one also has the error of the face's vacuum level. The lines are for this coverage, and include the field of the species in the other cells. In three PBEsol tests outside metals, a quarter of the coverage moved a line by 0.14 to 0.37 eV, or 14 to 27% of the species' change to the vacuum level. A line also depends on its structure: bonds 0.02 Å shorter moved one molecule's Hf 4f by 0.22 eV.", "substrate": {"about": "Its own lines are of a hole in a supercell of 64 atoms of the bulk crystal, at the slab's calculated lattice. The scales' crystals have lattices of their own, so even a pure metal's line can differ a little from the one that sets its scale.", "binding_energy_eV": {"Mo 3d5/2": {"r²SCAN": 227.9, "RPBE": 227.9, "PBEsol": 227.9}}, "clean_face's_work_function_eV": {"r²SCAN": 5.09, "RPBE": 4.9, "PBEsol": 5.16}, "work_function_with_the_species_in_r²SCAN_eV": 4.36}, "lines": [{"line": "S 2p3/2", "atom": "S1", "which_is": "S in C4H9S, bonded to C, and to 3 Mo of the surface", "atoms_like_it_with_itself": 1, "bond_lengths_ang": {"C": [1.85], "surface Mo": [2.37, 2.43, 2.47]}, "height_over_the_clean_face's_outermost_heavy_atom_ang": 0.7, "binding_energy_eV": {"r²SCAN": 162.26, "RPBE": 162.34, "PBEsol": 162.43}, "shifts": [{"from": "free BuSH's S bonded to H and C", "eV": {"r²SCAN": -1.69, "RPBE": -1.77, "PBEsol": -1.5}, "initial-state_part_in_r²SCAN_eV": 1.87, "final-state_part_in_r²SCAN_eV": -3.56}], "in_r²SCAN": {"bader_charge_without_and_with_the_hole_e": [-0.51, -0.43], "species'_gain_of_bader_electrons_with_the_hole": 0.78, "correction_for_the_hole's_images_already_included_eV": -0.01}}, {"line": "C 1s", "atom": "C2", "which_is": "C in C4H9S, bonded to 2 H, C and S", "atoms_like_it_with_itself": 1, "bond_lengths_ang": {"H": [1.09, 1.09], "C": [1.52], "S": [1.85]}, "height_over_the_clean_face's_outermost_heavy_atom_ang": 2.4, "binding_energy_eV": {"r²SCAN": 284.63, "RPBE": 284.63, "PBEsol": 284.67}, "shifts": [{"from": "free BuSH's C bonded to 2 H, C and S", "eV": {"r²SCAN": -1.56, "RPBE": -1.68, "PBEsol": -1.5}, "initial-state_part_in_r²SCAN_eV": 1.23, "final-state_part_in_r²SCAN_eV": -2.79}], "in_r²SCAN": {"bader_charge_without_and_with_the_hole_e": [-0.1, -1.06], "species'_gain_of_bader_electrons_with_the_hole": 0.68, "correction_for_the_hole's_images_already_included_eV": -0.06}}, {"line": "C 1s", "atom": "C3", "which_is": "C in C4H9S, bonded to 2 H and 2 C", "atoms_like_it_with_itself": 2, "bond_lengths_ang": {"H": [1.1, 1.1], "C": [1.52, 1.53]}, "height_over_the_clean_face's_outermost_heavy_atom_ang": 2.9, "doubt": "With a hole in every cell the work function is under 2 eV, so the species probably draws too many electrons. In one such test, putting the holes twice as far apart cut those by 30%, and the line by 0.11 eV.", "binding_energy_eV": {"r²SCAN": 284.68, "RPBE": 284.76, "PBEsol": 284.71}, "shifts": [{"from": "free BuSH's C bonded to 2 H and 2 C (the mean of 2 such atoms, at 290.67 eV in r²SCAN)", "eV": {"r²SCAN": -0.9, "RPBE": -0.95, "PBEsol": -0.86}, "initial-state_part_in_r²SCAN_eV": 0.58, "final-state_part_in_r²SCAN_eV": -1.48}], "in_r²SCAN": {"bader_charge_without_and_with_the_hole_e": [0.04, -1.06], "species'_gain_of_bader_electrons_with_the_hole": 0.36, "range_of_the_like_atoms'_initial-state_shifts_from_this_one_eV": [0.0, 0.32], "correction_for_the_hole's_images_already_included_eV": -0.25}}, {"line": "C 1s", "atom": "C4", "which_is": "C in C4H9S, bonded to 3 H and C", "atoms_like_it_with_itself": 1, "bond_lengths_ang": {"H": [1.09, 1.09, 1.09], "C": [1.52]}, "height_over_the_clean_face's_outermost_heavy_atom_ang": 3.1, "doubt": "With a hole in every cell the work function is under 2 eV, so the species probably draws too many electrons. In one such test, putting the holes twice as far apart cut those by 30%, and the line by 0.11 eV.", "binding_energy_eV": {"r²SCAN": 284.69, "RPBE": 284.82, "PBEsol": 284.67}, "shifts": [{"from": "free BuSH's C bonded to 3 H and C", "eV": {"r²SCAN": -0.86, "RPBE": -0.88, "PBEsol": -0.84}, "initial-state_part_in_r²SCAN_eV": 0.53, "final-state_part_in_r²SCAN_eV": -1.39}], "in_r²SCAN": {"bader_charge_without_and_with_the_hole_e": [0.03, -1.09], "species'_gain_of_bader_electrons_with_the_hole": 0.31, "correction_for_the_hole's_images_already_included_eV": -0.3}}, {"line": "Mo 3d5/2", "atom": "Mo5", "which_is": "surface Mo bonded to H, O and 10 Mo, and to S of the species", "atoms_like_it_with_itself": 1, "bond_lengths_ang": {"H": [1.84], "O": [2.13], "Mo": "2.65 to 3.25", "species S": [2.43]}, "height_over_the_clean_face's_outermost_heavy_atom_ang": -1.1, "binding_energy_eV": {"r²SCAN": 228.1, "RPBE": 228.07, "PBEsol": 228.06}, "shifts": [{"from": "the substrate's own line", "eV": {"r²SCAN": 0.21, "RPBE": 0.18, "PBEsol": 0.16}, "initial-state_part_in_r²SCAN_eV": 0.3, "final-state_part_in_r²SCAN_eV": -0.09}], "in_r²SCAN": {"bader_charge_without_and_with_the_hole_e": [0.66, 0.19], "correction_for_the_hole's_images_already_included_eV": 0.0}}, {"line": "Mo 3d5/2", "atom": "Mo6", "which_is": "surface Mo bonded to H, O and 10 Mo", "atoms_like_it_with_itself": 1, "bond_lengths_ang": {"H": [1.98], "O": [2.04], "Mo": "2.60 to 3.21"}, "height_over_the_clean_face's_outermost_heavy_atom_ang": -1.2, "binding_energy_eV": {"r²SCAN": 228.08, "RPBE": 228.03, "PBEsol": 228.02}, "shifts": [{"from": "the substrate's own line", "eV": {"r²SCAN": 0.19, "RPBE": 0.13, "PBEsol": 0.12}, "initial-state_part_in_r²SCAN_eV": 0.28, "final-state_part_in_r²SCAN_eV": -0.09}], "in_r²SCAN": {"bader_charge_without_and_with_the_hole_e": [0.47, 0.01], "correction_for_the_hole's_images_already_included_eV": 0.0}}, {"line": "Mo 3d5/2", "atom": "Mo7", "which_is": "surface Mo bonded to O and 10 Mo, and to S of the species", "atoms_like_it_with_itself": 1, "bond_lengths_ang": {"O": [2.08], "Mo": "2.64 to 3.17", "species S": [2.37]}, "height_over_the_clean_face's_outermost_heavy_atom_ang": -1.1, "binding_energy_eV": {"r²SCAN": 228.12, "RPBE": 228.07, "PBEsol": 228.07}, "shifts": [{"from": "the substrate's own line", "eV": {"r²SCAN": 0.22, "RPBE": 0.18, "PBEsol": 0.17}, "initial-state_part_in_r²SCAN_eV": 0.33, "final-state_part_in_r²SCAN_eV": -0.11}], "in_r²SCAN": {"bader_charge_without_and_with_the_hole_e": [0.55, 0.09], "correction_for_the_hole's_images_already_included_eV": 0.0}}, {"line": "Mo 3d5/2", "atom": "Mo8", "which_is": "surface Mo bonded to 2 O and 10 Mo, and to S of the species", "atoms_like_it_with_itself": 1, "bond_lengths_ang": {"O": [2.06, 2.08], "Mo": "2.71 to 3.18", "species S": [2.47]}, "height_over_the_clean_face's_outermost_heavy_atom_ang": -1.1, "binding_energy_eV": {"r²SCAN": 228.33, "RPBE": 228.28, "PBEsol": 228.28}, "shifts": [{"from": "the substrate's own line", "eV": {"r²SCAN": 0.43, "RPBE": 0.39, "PBEsol": 0.38}, "initial-state_part_in_r²SCAN_eV": 0.54, "final-state_part_in_r²SCAN_eV": -0.11}], "in_r²SCAN": {"bader_charge_without_and_with_the_hole_e": [0.75, 0.28], "correction_for_the_hole's_images_already_included_eV": 0.0}}], "agreement_of_the_functionals": {"shifts_whose_sign_they_agree_on": 8, "shifts_whose_sign_they_disagree_on": 0, "their_mean_span": "0.10 eV, or 13% of the shifts' mean size"}, "clean_face's_top_atoms'_binding_energies_in_r²SCAN_eV": ["Mo bonded to 2 O and 10 Mo, 1.1 Å deep: 228.29", "Mo bonded to O and 10 Mo, 1.2 Å deep: 228.05", "Mo bonded to 14 Mo, 3.4 Å deep: 228.01"], "structure": {"about": "In Å, with z along the outward normal. The atoms with lines are numbered, and the rest of the species and the slab's nearest atoms follow.", "cell_ang": [[10.891, 0.0, 0.0], [-3.63, 10.268, 0.0], [0.0, 0.0, 22.0]], "atoms": ["S1 0.00 0.00 0.00", "C2 0.56 0.29 1.73", "C3 -1.43 1.81 2.25", "C4 -1.86 3.25 2.46", "Mo5 0.24 1.67 -1.75", "Mo6 2.98 -6.02 -1.86", "Mo7 1.27 -0.94 -1.76", "Mo8 -1.44 -0.98 -1.75", "C 0.09 1.66 2.18", "H -1.47 3.65 3.40", "H -1.49 3.89 1.65", "H -2.95 3.34 2.48", "H -1.88 1.44 1.32", "H -1.83 1.17 3.04", "H 0.51 2.42 1.51", "H 0.52 1.85 3.17", "H 0.15 -0.53 2.32", "H 1.65 0.21 1.68", "H -0.90 2.66 -0.70", "O 4.43 -5.20 -0.68", "O -2.94 -0.04 -0.69", "O 2.78 -0.06 -0.63", "O -1.97 -2.67 -0.66", "O 1.82 2.53 -0.64", "Mo 0.39 -6.11 -1.80", "Mo 2.10 -3.45 -1.84", "Mo -2.41 1.59 -1.84", "Mo 4.02 -4.81 -4.02", "Mo 2.20 -7.37 -4.06", "Mo 2.19 0.33 -3.98", "Mo -0.52 -3.55 -1.79", "Mo -0.52 0.32 -4.02", "Mo 0.37 -2.24 -4.04", "Mo -2.35 -2.26 -4.03", "Mo 1.30 2.90 -4.02", "Mo 4.07 -1.01 -1.82", "Mo -4.26 -0.89 -1.90", "Mo 5.84 -6.15 -1.82", "Mo 3.12 1.56 -1.82", "O -3.78 2.54 -0.68", "O 3.53 -2.64 -0.67", "Mo 1.28 -4.80 -4.06"]}, "run_times": ["the ground state of a slab in VASP, in PBEsol and then RPBE and then r²SCAN (87 atoms): 2,257 s on 16 vCPUs (AMD EPYC).", "a core hole of a slab in VASP, in PBEsol and then RPBE and then r²SCAN, 8 runs (87 atoms): 2,193 to 5,602 s each on 16 vCPUs (AMD EPYC, Intel Xeon)."]}